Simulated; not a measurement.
{"formula": "RhPtZnAl", "space_group": "P4mm", "property": "electric field gradients and quadrupole couplings", "method": {"name": "r²SCAN", "program": "dft", "known_error": "These runs use's own PAW data, which differ from the ground state's."}, "notes": ["The gradients are for atoms at rest. Vzz is the tensor's principal value of largest size. A coupling is the size of eQVzz/h, for the isotope's tabulated quadrupole moment Q (Stone, IAEA, INDC(NDS)-0833, 2021).", "Spin–orbit coupling is left out, which can move the gradients at and beside Pt. In our tests it moved some heavy elements' by next to nothing, and Bi's in Bi₂Se₃ by over half.", "We haven't compared a gradient at Pt with measurement, so the known error doesn't cover it."], "caution": "Some of these results are doubtful; see the notes after them.", "structure": {"cell": {"a": 3.044, "c": 5.908}, "sites": [["Rh", "1a", 0, 0, 0], ["Pt", "1a", 0, 0, 0.4891], ["Zn", "1b", 0.5, 0.5, 0.7514], ["Al", "1b", 0.5, 0.5, 0.2355]], "relaxed_in": "r²SCAN", "starting_structure": "a calculated one from the Alexandria database"}, "values": {"sites": {"Rh": {"Vzz_1e21_V_per_m2": 0.55, "asymmetry": 0.0}, "Pt": {"Vzz_1e21_V_per_m2": -9.58, "asymmetry": 0.0, "Vzz_axis": "along c (towards a neighbouring Rh)"}, "Zn": {"Vzz_1e21_V_per_m2": 0.46, "asymmetry": 0.0, "isotope": "67Zn", "quadrupole_coupling_size_MHz": 1.37, "highest_NQR_line_MHz": 0.411}, "Al": {"Vzz_1e21_V_per_m2": 0.21, "asymmetry": 0.0, "isotope": "27Al", "quadrupole_coupling_size_MHz": 0.731, "highest_NQR_line_MHz": 0.219}}}, "ground_state": {"method": "r²SCAN", "program": "dft", "energy_above_hull_meV_per_atom": 36, "magnetic_order": "none"}, "notes_on_the_results": {"notes": ["By Löwdin's projections in the DFT code, Pt's d orbitals hold 9.19 electrons, and dxy + dx²−y² − (dxz + dyz)/2 − dz² is +0.02, with z along the axis of Vzz. These counts move charge from anions to cations, so they compare only between sites with like neighbours, and to about 0.03 electron. A positive imbalance makes Vzz more positive, but uneven p orbitals, which aren't counted, often outweigh it.", "The gradient at Pt is what is left of large parts that cancel.", "At Rh, Zn and Al, a coarser mesh of k-points may change the gradient by up to a quarter, or by 0.04 × 10²¹ V/m² where it is small."]}, "run_times": {"this_property": ["r²SCAN single point with electric field gradients (4 atoms, 17,576 k-points): 49 s on 4 vCPUs (Intel Xeon).", "r²SCAN single point with electric field gradients on a coarser k-mesh as a check (4 atoms, 7,056 k-points): 21 s on 4 vCPUs (Intel Xeon).", "r²SCAN single point (4 atoms, 3,872 k-points): 29 s on 4 vCPUs (AMD EPYC).", "Together these used 6.6 vCPU-minutes."]}}